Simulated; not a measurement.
{"formula": "SrCu3Au2", "space_group": "P6/mmm", "property": "plasma frequency and Fermi velocity", "method": {"name": "r²SCAN", "program": "The DFT code and BoltzTraP2 26.3.1", "known_error": "In our tests on 28 metals, its plasma frequencies missed the measured ones by 13% in the median and were mostly too high, most of all in the magnets Fe and FeSn, at 1.7 and 2.6 times the measured."}, "notes": ["BoltzTraP2 interpolated the bands from 396 irreducible k-points. The sums over the Fermi surface are at 300 K, without spin–orbit coupling. The plasma frequency is Drude's, unscreened. All electrons are taken to have one mean free path λ, which isn't calculated. Correlations that make electrons heavier are left out."], "structure": {"cell": {"a": 5.438, "c": 4.215}, "sites": [["Sr", "1a", 0, 0, 0], ["Cu", "3g", 0.5, 0, 0.5], ["Au", "2c", "1/3", "2/3", 0]], "relaxed_in": "r²SCAN", "starting_structure": "a calculated one from the Open Quantum Materials Database"}, "values": {"plasma_frequency_eV": 5.97, "rms_fermi_velocity_1e5_m_per_s": 8.34, "resistivity_times_mean_free_path_1e-16_ohm_m2": 12.6, "lowest_plasma_frequency_eV": 4.93, "highest_plasma_frequency_eV": 7.64, "resistivity_times_mean_free_path_along_best_axis_1e-16_ohm_m2": 8.15, "resistivity_times_mean_free_path_along_worst_axis_1e-16_ohm_m2": 17.4}, "ground_state": {"method": "r²SCAN", "program": "dft", "energy_above_hull_meV_per_atom": 96, "magnetic_order": "none"}, "notes_on_the_results": {"notes": ["The plasma frequency is 4.93 eV in the ab plane and 7.64 along c, with a root mean square of 5.97. On their own k-mesh, these sums have 0.35 states per eV and atom at the Fermi level.", "The resistivity times λ is 17.4 × 10⁻¹⁶ Ω m² in the ab plane and 8.15 along c, with a harmonic mean of 12.6."]}, "run_times": {"this_property": ["r²SCAN single point with band energies, 4 runs (6 atoms, 490 k-points): from 11 s (bands at 72 k-points) to 30 s (bands at 320 k-points) on 4 vCPUs, summing to 75 s.", "r²SCAN single point with band energies (6 atoms, 490 k-points, bands at 396 k-points): 7 s on 16 vCPUs (AMD EPYC).", "BoltzTraP2, band interpolation and Boltzmann transport, 3 runs (6 atoms, 3 bands): from 8 s (72 irreducible k-points) to 10 s (396 irreducible k-points) on 4 vCPUs (Intel Xeon), summing to 27 s.", "Together these used 8.7 vCPU-minutes."]}}